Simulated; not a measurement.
{"formula": "CaAg2Ga6", "space_group": "Immm", "property": "orbital make-up of the electronic states", "method": {"name": "r²SCAN, with Löwdin's projections of the states", "program": "our DFT code", "known_error": "In our tests on 61 crystals, our DFT code and VASP agreed within 0.05 eV on a centre and 1 point on a share nine times in ten, but another choice of orbitals often changes a share by 10 to 60% of itself, and typically moves a centre by 0.1 eV, or by 0.3 for an early metal's d and 0.7 for a metal's p."}, "notes": ["Our DFT code projects the states on free atoms' orbitals, made orthogonal by Löwdin's method, and our own script averages over energy, so counts and shares are approximate.", "A shell's centre is the mean energy of the middle 80% of its filled states, over all its element's atoms, and its marks are the means around their 10% and 90% points. Its count includes its share of the bonds, so a formally empty shell has one too.", "Energies are from the Fermi level, and states are counted down to −12 eV, or −17 for Ga 4s and Ga 4p. A shell may have gaps between its marks, so its centre is a mean and needn't be a level. Weight in a distant band can pull a mark far out, and the centre too.", "Densities of states are of both spins, and are converged to about 5%, except beside narrow peaks and in dips. Those at the Fermi level are averaged over about 0.1 eV, so beside a steep edge they take in its tail.", "The rest of the states lies in shells that aren't named, such as most elements' outer s, or in no orbital, as between the atoms. Most metals' empty p shells aren't projected on, so their neighbours' counts and shares take in part of that weight.", "The empty d shell of Ca is projected on for the shares, and not for the counts.", "The d shell of Ca is wide enough to take in part of the neighbours' states, so its weight at the Fermi level can be too high."], "values": {"filled_shells": {"Ag 4d": {"electrons_per_atom": 9.7, "centre_eV": -5.35, "lower_mark_eV": -6.5, "upper_mark_eV": -4.1}, "Ga 4s": {"electrons_per_atom": 1.1, "centre_eV": -6.75, "lower_mark_eV": -9.7, "upper_mark_eV": -2.2}, "Ga 4p": {"electrons_per_atom": 2.3, "centre_eV": -3.38, "lower_mark_eV": -7.9, "upper_mark_eV": -0.6}}, "states_at_the_fermi_level_per_eV_per_atom": 0.37, "mean_states_per_eV_per_atom_in_ranges_from_the_fermi_level": {"−1.5 to 0 eV": 0.35, "−0.3 to 0 eV": 0.39, "0 to 0.3 eV": 0.32, "0 to 1.5 eV": 0.3}, "shares_at_the_fermi_level_percent": {"Ga 4p": 73, "Ga 4s": 8, "Ag 4d": 7, "Ca 3d": 7, "the rest": 6}, "states_at_the_fermi_level_per_eV_per_atom_of_its_element": {"Ca 3d": 0.22, "Ag 4d": 0.12, "Ga 4s": 0.042, "Ga 4p": 0.4}}, "structure": {"cell": {"a": 4.166, "b": 7.24, "c": 11.873}, "sites": [["Ca", "2a", 0, 0, 0], ["Ag", "4j", 0.5, 0, 0.384], ["Ga", "4h", 0, 0.1748, 0.5], ["Ga", "8l", 0, 0.3123, 0.3063]], "relaxed_in": "r²SCAN", "starting_structure": "a calculated one from the Alexandria database"}, "ground_state": {"method": "r²SCAN", "program": "our DFT code", "energy_above_hull_meV_per_atom": 101, "magnetic_order": "none"}, "notes_on_the_results": {"notes": ["Within 1.5 eV of the Fermi level the density of states, per eV and atom and averaged over about 0.1 eV, is highest (0.47) at −1.45 eV. Within 1.5 eV of the Fermi level it is lowest (0.24) at +1.10 eV."]}, "run_times": {"this_property": ["Our DFT code, r²SCAN single point with density of states, 2 runs (9 atoms, 9×9×9 k-mesh, 17×17×17 k-mesh for the density of states): 41 to 77 s each on 16 vCPUs (Intel Xeon).", "Of these, the runs added for the analysis of the shells (methods run: r²SCAN) used 11 vCPU-minutes.", "Of these, the runs added for the analysis of the Fermi level (methods run: r²SCAN) used 21 vCPU-minutes.", "A calculation may also rest on runs that weren't added for it."]}}